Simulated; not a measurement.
{"property": "adsorption energy beyond DFT", "adsorbate": "H2S", "adsorbate_name": "hydrogen sulfide", "adsorbate_formula": "H2S", "surface": "bare W(110)", "series": ["Adsorption of the hydrides of Si, P, S and Cl on bare W(110), changing the element", "Adsorption of the hydrides of group 16 on bare W(110), changing the element", "Adsorption of H2S and the thiols, RSH, on bare W(110), changing the group R", "Adsorption of H2S on the close-packed faces of bare metals, changing the metal", "Adsorption of H2S on the metals, nitrides and oxides that meet in selective deposition, changing the surface"], "definition": "The energy of the slab with one adsorbate, less those of the relaxed clean slab and the free adsorbate, so that a negative one means binding. It has no zero-point, thermal or spin–orbit term.", "slab": "The slab was cut from the bulk crystal, with 4 atomic layers. The lowest 2 are held at the bulk's places. Its cell has 64 W, and one adsorbate on one side, which is 0.88 per nm².", "structures": "A value beyond DFT is from single points on r²SCAN+rVV10's lattice and structures, and not at its own minimum. The structure with the adsorbate is the lowest found in which it stays whole, from poses that learned potentials proposed. Its S is bonded to 2 W of the surface.", "methods": {"RPA": "Exact exchange and the RPA's correlation on PBEsol's orbitals, with PAW, cutoffs of 570 eV for the orbitals and 200 eV for the response, and the DFT code's own corrections for that cutoff and for the mesh. It takes the whole slab, without spin, in a cell 22 Å high, with a shifted 2×2 mesh, and the free adsorbate in a box. The slab has Fermi–Dirac smearing of 0.1 eV.", "the functionals": "Plane-wave PAW DFT, with a dipole correction and Gaussian smearing of 0.2 eV, extrapolated to none. r²SCAN+rVV10 relaxed the slabs at a cutoff of 570 eV with a Γ-centred 3×3 mesh. rev-vdW-DF2, vdW-DF2 and RPBE each relaxed the lowest structure and its references again, with no search of its own (so a looser form may be lower in it) and with the slab scaled to its own lattice, at 510 eV (570 for vdW-DF2). The free adsorbate is in a box, at Γ with 0.01 eV of smearing. The DFT code's cutoffs are the middle of a smooth edge, and its single points have its search for lower electronic states. The slab's runs have no spin."}, "known_errors": {"beyond DFT": "This sort of face and adsorbate is unchecked against measurements. Against 16 measured energies of NH₃ and small organic molecules on Cu, Ag, Au and Pt, RPA erred by 0.12 eV (18%) on average, and missed our marks for changes between like cases; r²SCAN+rVV10 erred by 0.22 eV (31%) in the same cases. In tests of convergence alone, a finer mesh or a higher response cutoff moved the RPA by 0.01 eV (1%) on average.", "the functionals": "Against 16 measured energies of NH₃ and small organic molecules on Cu, Ag, Au and Pt, r²SCAN+rVV10 failed our check. It missed them by 0.22 eV on average (31% of their mean), always binding too strongly, and changes between like cases by 0.22 eV (42%). The other methods' errors in the energies were 11% in rev-vdW-DF2, 34% in vdW-DF2 and 55% in RPBE (4 cases). Against the RPA on its own structures, on Cu, Ru, Mo and TiN, r²SCAN+rVV10 bound molecules more strongly by 0.42 eV on average (44%, in 38 cases), and atoms and radicals by 0.45 eV (12%, in 17). rev-vdW-DF2 did so by 21% and 13%. In 70 random cases, two searches that were at least as thorough as this one differed by over 0.05 eV in five (by up to 1.2 eV, or about 50%), and in a sixth only one of them found a minimum with the molecule whole. So a lower structure is missed in a few per cent or more. In 25 cases, 1.3 to 2 times the area moved the energy by 0.02 eV on average (1%), and 0.19 at most. On ten metallic faces two more held layers moved CO's and O's energies by 0.06 eV on average (2%), and by 0.13 at most."}, "notes": ["In r²SCAN+rVV10 the search also met a lower product of a reaction, so the whole adsorbate is at best metastable."], "adsorption_energy_eV": {"RPA": -1.03, "r²SCAN+rVV10": -1.41, "rev-vdW-DF2": -1.21, "vdW-DF2": -0.55, "RPBE": -0.66}, "agreement": "All the methods agree on the sign.", "structure": {"about": "In Å, from the slab's nearest atom, with z along the outward normal.", "cell_ang": [[10.951, 0.0, 0.0], [-3.65, 10.325, 0.0], [0.0, 0.0, 24.0]], "adsorbate": ["S 1.40 -0.02 1.99", "H 1.37 0.98 2.92", "H 1.44 -1.02 2.92"], "nearest_atoms_of_the_slab": ["W 0.00 0.00 0.00", "W 2.81 -0.04 0.00", "W 1.87 2.59 -0.09", "W 0.94 -2.63 -0.09", "W -0.87 2.58 -0.05", "W 3.68 -2.62 -0.05", "W 0.95 1.26 -2.21", "W 1.86 -1.30 -2.21", "W -2.70 -0.02 -0.06", "W 5.51 -0.02 -0.06"]}, "run_times": ["the RPA on PBEsol's orbitals, in the DFT code, 3 runs (3 to 67 atoms): 19 to 200 s each on one H200."]}